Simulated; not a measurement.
{"formula": "Na2PdO3", "space_group": "C2/m", "property": "surface energy and band edges", "of": {"face": "(0 0 1)", "termination": "half a plane of Na, with 3 O at 1.53 Å beneath it as cut"}, "method": {"name": "r²SCAN on a slab, with HSE06 for the band edges that are marked so", "program": "dft", "known_error": "In our tests on ten faces, ionisation energies were on average 0.4 eV off in HSE06 and 0.8 in r²SCAN, and up to 1.1 and 1.7 too low (MgO), and seven faces' affinities 0.3 and 0.4 eV off on average, and up to 0.9 and 1.2; the surface energy is untested."}, "notes": ["The band edges are the crystal's own, and leave out the face's states in the gap.", "The cut leaves half of one plane on each side, and a face that ends in a whole plane can have very different values.", "The cut breaks 36.0 Na–O (2.25 to 2.44 Å) bonds per nm², for the two new faces together.", "The slab is bare and stoichiometric. A learned potential (PET-OMat) chose its cut and starting positions, from which r²SCAN relaxed it, with its middle held. A reconstruction may have been missed.", "The remaining notes are on the crystal's structure and ground state.", "In our tests on compounds of Rh, Ir, Pd, Pt or Au with oxygen or a halogen, the gap in r²SCAN was typically 30 to 50% narrower than HSE06's, which may itself be too wide."], "caution": "Some of these results are doubtful; see the notes after them.", "structure": {"cell": {"a": 5.374, "b": 9.307, "c": 5.589, "beta": 108.99}, "sites": [["Na", "2a", 0, 0, 0], ["Na", "2d", 0, 0.5, 0.5], ["Na", "4g", 0, 0.3411, 0], ["Pd", "4h", 0, 0.167, 0.5], ["O", "4i", 0.2089, 0, 0.7098], ["O", "8j", 0.2478, 0.1817, 0.2905]], "relaxed_in": "r²SCAN", "starting_structure": "a calculated one from the Open Quantum Materials Database", "slab": {"atoms": 72, "thickness_A": 15.9, "surface_cell": {"a": 5.37, "b": 9.31, "gamma": 90.0}}}, "values": {"surface_energy_J_per_m2": 1.18, "ionisation_energy_eV": 1.7, "electron_affinity_eV": 0.27, "ionisation_energy_hse06_eV": 2.51, "electron_affinity_hse06_eV": -0.24, "gap_at_face_eV": 0.98, "empty_surface_states_below_conduction_bottom_eV": 0.44, "tensile_surface_stress_averaged_over_directions_N_per_m": -0.4, "outer_atoms_move_out_from_slab_middle_A": {"Na": -0.33}}, "ground_state": {"method": "r²SCAN", "program": "dft", "energy_above_hull_meV_per_atom": 0, "magnetic_order": "none"}, "notes_on_the_results": {"notes": ["The ionisation energy lies outside the usual range, so it may be wrong.", "The lowest of the face's empty states lies only 0.71 eV under the vacuum level, and so may reach well outside the face."]}, "run_times": {"this_property": ["The learned potential PET-OMat, first guess at the structure, which DFT may not use (12 atoms): 9 s on 4 vCPUs (AMD EPYC).", "The learned potential PET-OMat, screening and relaxations of candidate slabs, 3 runs (at most 128 atoms): from 69 s (1 face) to 8.7 min (16 faces) on 16 vCPUs, summing to 11 min.", "r²SCAN relaxation in a fixed cell, 6 runs (cell with vacuum): from 23 s (60 atoms, 6 k-points, 5 steps) to 65 s (96 atoms, 12 k-points, 4 steps) on 16 vCPUs (AMD EPYC), summing to 4.0 min.", "r²SCAN single point, 10 runs: from 15 s (48 atoms, 6 k-points, cell with vacuum) to 62 s (72 atoms, 24 k-points, cell with vacuum) on 16 vCPUs (AMD EPYC), summing to 5.4 min.", "r²SCAN single point, 2 runs (12 atoms): 19 s (320 k-points) and 20 s (256 k-points) on 4 vCPUs (AMD EPYC).", "r²SCAN single point with band energies, 3 runs (cell with vacuum): from 72 s (96 atoms, 20 k-points, bands at 14 k-points) to 1.7 min (96 atoms, 16 k-points, bands at 20 k-points) on 16 vCPUs (AMD EPYC), summing to 4.5 min.", "r²SCAN single point with band energies, 2 runs (12 atoms, bands at 1 k-point): 7 s (63 k-points) and 9 s (5×5×5 k-mesh) on 4 vCPUs (AMD EPYC).", "HSE06 single point with band energies (12 atoms, 5×5×5 k-mesh, bands at 6 k-points): 18 s on 16 vCPUs (AMD EPYC).", "HSE06 single point, 3 runs (6 k-points, cell with vacuum): from 85 s (48 atoms) to 2.5 min (60 atoms) on 16 vCPUs (AMD EPYC), summing to 5.7 min.", "Together these used 8.4 vCPU-hours.", "These runs were for 3 cuts of its faces together."]}}